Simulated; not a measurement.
{"formula": "FeIr3", "space_group": "Pm-3m", "property": "vacancy", "of": {"defect": "Fe vacancy", "charge": 0}, "method": {"name": "r²SCAN supercell, relaxed in a fixed cell", "program": "dft", "known_error": "In 25 pure metals the vacancy's energy was 0.3 eV from the measured one on average and up to 1.1 eV off; no alloy or metallic compound was checked, and of magnetic compounds only two oxides, whose O vacancies were 0.3 and 0.9 eV too high."}, "notes": ["It is in an antiferromagnetic supercell of 64 atoms that repeats every 10.7 Å.", "In the compound the chemical potential of Fe is at most its element's, and wherever it is lower, the vacancy costs less by as much.", "The values leave out spin–orbit coupling.", "The remaining notes are on the crystal's structure and ground state.", "A real form can lie above another if it is made at high pressure or temperature. DFT can also misrank two forms, as r²SCAN puts rutile above anatase, and hcp Co above bcc.", "r²SCAN puts the magnetic metals Cr, Fe and Co too low in energy beside many of their compounds, so one that has been made can seem unstable, most of all where that element is among its competing phases.", "r²SCAN can give a metal moments that are too large, or that the real one lacks, and can choose the wrong order."], "caution": "The crystal's structure or ground state is in some doubt; see the notes after the results.", "structure": {"cell": {"a": 3.806}, "sites": [["Fe", "1a", 0, 0, 0], ["Ir", "3c", 0, 0.5, 0.5]], "relaxed_in": "r²SCAN", "starting_structure": "a calculated one from the Materials Project"}, "values": {"formation_energy_with_its_atom_put_in_its_element_eV": 2.57, "the_same_with_no_atom_moved_eV": 2.63, "element_as": "ferromagnetic bcc Fe (space group Im-3m)", "change_of_net_moment_muB": 4.2}, "ground_state": {"method": "r²SCAN", "program": "dft", "energy_above_hull_meV_per_atom": 31, "magnetic_order": "antiferromagnetic"}, "notes_on_the_results": {"notes": ["Relaxing moves the nearest atoms: 12 Ir by 0.02 Å inwards on average.", "A learned potential (PET-OMat) gave DFT its first guess, and found no other low minimum by pushing the atoms around this vacancy.", "The remaining notes are on the crystal's structure and ground state.", "Another structure of this formula, one from the Materials Project in space group I4/mmm, lies 16 meV per atom below the crystal.", "In its magnetic order, a distortion strains the crystal by up to 0.6%, which is averaged out in the structure that is given."]}, "run_times": {"this_property": ["The learned potential PET-OMat, relaxations of a supercell with a vacancy (63 atoms, 1 defect position): 30 s on 16 vCPUs (AMD EPYC).", "r²SCAN relaxation in a fixed cell, 2 runs (16 k-points, spin-polarised, 4 steps): 44 s (64 atoms) and 55 s (63 atoms) on 16 vCPUs (AMD EPYC).", "r²SCAN single point, 3 runs (spin-polarised): from 13 s (8 atoms, 1,536 k-points) to 2.9 min (63 atoms, 192 k-points) on 16 vCPUs, summing to 3.8 min.", "r²SCAN single point (8 atoms, 128 k-points, spin-polarised): 8 s on 4 vCPUs (Intel Xeon 6975P-C).", "Together these used 96 vCPU-minutes.", "Its runs, timed or not, include those on the perfect crystal, but not any shared ones behind its element's energy."]}}